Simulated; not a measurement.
{"formula": "NbFeRuPt", "space_group": "Pmmm", "property": "Mössbauer parameters", "of": {"nucleus": "99Ru"}, "method": {"name": "r²SCAN", "program": "dft", "known_error": "In our tests its isomer shifts missed 11 measured ones by 0.06 mm/s on average, of a range of 1.9."}, "notes": ["The parameters are for atoms at rest. Velocities are for the γ ray of 89.4 keV. The coupling is eQVzz, for the excited level's tabulated quadrupole moment Q of +231 mb (Stone, IAEA, INDC(NDS)-0833, 2021).", "The hyperfine field rests on the calculated magnetic order, leaves out its orbital and dipolar parts, which can be as large, and isn't given as a value. In our tests on two oxides, with parallel spins, it was 0.9 and 2.9 times the measured one.", "The isomer shift is against Ru metal, from the density at the nucleus by a straight line that is fitted to the measured shifts of 11 sites. Four of those are complex ions, which we calculated in salts of our own choice. We haven't compared this nucleus's calculated couplings with measured ones.", "Spin–orbit coupling is left out, which can move the gradients at and beside Pt. In our tests it moved some heavy elements' by next to nothing, and Bi's in Bi₂Se₃ by over half.", "The gradients are those of the magnetic state, whose order, uneven filling of the orbitals or slight distortion can give a site a gradient or an asymmetry that the structure's symmetry forbids.", "Where the asymmetry is near 1, the signs and Vzz's axis say little.", "The remaining notes are on the crystal's structure and ground state.", "r²SCAN puts the magnetic metals Cr, Fe and Co too low in energy beside many of their compounds, so one that has been made can seem unstable, most of all where that element is among its competing phases.", "r²SCAN can give a metal moments that are too large, or that the real one lacks, and can choose the wrong order."], "structure": {"cell": {"a": 3.723, "b": 3.83, "c": 4.089}, "sites": [["Nb", "1a", 0, 0, 0], ["Fe", "1g", 0, 0.5, 0.5], ["Ru", "1f", 0.5, 0.5, 0], ["Pt", "1d", 0.5, 0, 0.5]], "relaxed_in": "r²SCAN", "starting_structure": "a calculated one from the Alexandria database"}, "values": {"sites": {"Ru": {"isomer_shift_mm_per_s": -0.14, "quadrupole_coupling_mm_per_s": -0.38, "Vzz_1e21_V_per_m2": -4.87, "asymmetry": 0.81, "Vzz_axis": "along c", "contact_hyperfine_field_T": null}}}, "ground_state": {"method": "r²SCAN", "program": "dft", "energy_above_hull_meV_per_atom": 55, "magnetic_order": "ferromagnetic"}, "notes_on_the_results": {"notes": ["At Ru the calculation gives a contact hyperfine field of −27.9 T, counted as positive along the crystal's net spin moment.", "By Löwdin's projections, Ru's d orbitals hold 7.44 electrons, and dxy + dx²−y² − (dxz + dyz)/2 − dz² is +0.02, with z along the axis of Vzz. These counts move charge from anions to cations, so they compare only between sites with like neighbours, and to about 0.03 electron. A positive imbalance makes Vzz more positive, but uneven p orbitals, which aren't counted, often outweigh it."]}, "run_times": {"this_property": ["r²SCAN single point with electric field gradients, 2 runs (4 atoms, spin-polarised): 59 s (6,720 k-points) and 2.1 min (16,758 k-points) on 16 vCPUs (AMD EPYC).", "r²SCAN single point (4 atoms, 3,640 k-points, spin-polarised): 40 s on 16 vCPUs (AMD EPYC).", "Together these used 60 vCPU-minutes."]}}